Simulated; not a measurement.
{"title": "Selective deposition: binding and first reactions of Hf(NMe₂)₄ [tetrakis(dimethylamido)hafnium] on amorphous Si₃N₄ with 4.3 F and 4.3 NH per nm²", "notation": "A star marks what is bound to the surface. NMe₂ is dimethylamido.", "series": [{"series": "Selective deposition: Hf(NMe₂)₄ [tetrakis(dimethylamido)hafnium] on each surface", "what_changes": "the surface"}, {"series": "Selective deposition: each precursor on amorphous Si₃N₄ with 4.3 F and 4.3 NH per nm²", "what_changes": "the precursor"}], "method": {"slab": "The slab was cut from a glass that learned NEP potentials quenched from the melt, and that r²SCAN+rVV10 relaxed to zero stress. Its lower part is held, and the cut bonds there are capped with H. The learned PET-MAD-S 1.6 annealed both the glass and the slab's top, and r²SCAN+rVV10 then chose among several forms. For this record DFT relaxed all but the 39 held atoms of the slab's 95 (Si₃₁N₄₁H₁₈F₅), in a periodic cell of 10.73 by 10.87 Å at 87° (1.16 nm²) that is 30 Å high.", "dft": "Plane-wave PAW DFT, with a cutoff of 570 eV (around which the plane waves fade out), the Γ point alone, Gaussian smearing of 0.01 eV and a dipole correction. Each gas is one molecule in a box, at the same cutoff. Structures were converged on r²SCAN+rVV10's own forces, to 0.03 eV/Å unless a doubt says otherwise, by our optimiser, in which a learned potential only chooses the next point. Each energy is then a single point with a search for lower electronic states, magnetic ones included. The values in HSE06-D3(BJ), optB88-vdW, rev-vdW-DF2 and ωB97M-V are such single points on r²SCAN+rVV10's structures, and not those methods' own minima or saddles.", "search_for_poses": "Poses of the whole molecule were proposed by the learned potential PET-MAD-S 1.6.0 and another learned potential, from 240 starts and by brief heating. DFT relaxed 7 of the lowest. The bound state is the lowest that stayed whole, of those and of the reactions' own starts, and a lower one may exist.", "search_for_reactions": "The sorts of reaction were chosen by rule, from the molecule's groups and the face's sites. Each was searched with the potential PET-MAD (PET-MAD-S 1.6, learned from r²SCAN without spin), with D3(BJ) added, from many docked starts at a few sites of each kind and from the lowest poses, by climbing from half-made bonds and by driving them. A second search with a learned potential proposed further paths. DFT followed the likeliest paths of the likeliest sorts, going by their tops and by how firmly their products are held. A product is its own path's, and a lower one may lie at another site. A saddle has a negative curvature in DFT, and was followed down on both sides. No barrier was searched for between the gas, the bound state and a path's own start. A lower path, or another reaction altogether, may exist.", "warnings": "The optimiser's points go through the program's interface for dynamics, which can warn of a trajectory's energy whenever the search jumps to an unrelated structure. A real change of electronic state at a given structure shows against its single point, and is then listed as a doubt.", "states": "All of these are r²SCAN+rVV10's, unless a key names another method. An atom's number is its place in the cell, and a bonded neighbour is any atom within about 1.3 times the sum of the covalent radii, which at a saddle can be a mere contact. Energies count from the surface before the step, with any arriving gas far away. An imaginary wavenumber is from DFT's curvature along a direction that the optimiser's model gave, so its size is a lower limit. A slab's gap and edges are those of the whole thin slab at its k-points, surface states and underside included, so they aren't the material's own. Where a molecule has no bound empty level, its LUMO is a state of its box. The dipole is the whole cell's, and is positive where its positive end is on top. Lists of vibrations hold the other atoms still, and so can give a smaller imaginary one. Positions are those of the molecule and the atoms that hold it, with the vacuum along +z."}, "known_errors": ["This method's transition states missed our check against measurements: r²SCAN+rVV10 put 18 of 19, mostly of small molecules on silicon and metals, lower against the gas than experiments do, and was off by 0.38 eV on average (76% of their mean size, or 3.7 decades in a rate at 250 °C), and rev-vdW-DF2 by 0.30 eV (59%). A second check judged r²SCAN+rVV10's mean errors by pass marks that we fixed beforehand. Its measurements are mostly of small molecules, and its desorptions mostly of weakly bound ones, near 200 K. The 55 free-energy barriers to desorption from metals were 22% off, mostly too high, which passes, but is no better than guessing one value for all (rev-vdW-DF2 was 30% off, mostly too low, and misses). Without Au and Ag r²SCAN+rVV10's error is 32%, which would miss. The 31 on bare oxides and graphite were 18% off, which passes (rev-vdW-DF2 was 29% off, and misses). The 20 prefactors of desorption were 1.5 decades off, mostly too high, which only just passes, but is no better than guessing one value for all. The 16 free-energy barriers to a first reaction on metals were 26% off, mostly too low, which misses (rev-vdW-DF2 was 26% off, mostly too low, and misses). The 14 free-energy barriers to a layer's decomposition on metals were 51% off, mostly too high, which misses, and is no better than guessing one value for all (rev-vdW-DF2 was 50% off, and misses). The worst was four times too high, in a perfect layer that left its fragments no free site, and 3 more layers gave no value. The 10 chances that a precursor reacts at a collision were 4.2 decades off, too high in 8, which misses, and is no better than guessing one value for all (rev-vdW-DF2 was 4.0 decades off, too high in 8, and misses). About half of those references are our estimates from the dose that saturates a face, whereas the calculation is for its best site. The 12 chances that H₂ or CH₄ reacts at a collision with a metal were 1.6 decades off, too high in 12, which passes (rev-vdW-DF2 was 1.0 decades off, too high in 10, and passes). The 43 full layers' densities were 27% off, which misses. On metals the outcome was right for 42 of 43 molecules that react on heating, and 18 of 27 that leave whole, which misses. Another 5 of its slowest cases hadn't ended. No rate was checked for a precursor of Mo, Ru or Hf, on a native oxide, or for any precursor on a layer.", "In r²SCAN+rVV10, 39 bound states moved by 0.02 eV on average (1% of the binding), and by 0.2 eV at most. The tops of 34 fastest reactions moved by 0.11 eV (11% of the barrier): four were lower by 0.1 to 0.5 eV, and three were higher, the worst by 0.8 and 1.2 eV. Once a slower reaction's top fell by 0.5 eV, which made it the fastest. Both searches share their potentials and their rules for sites, so they can miss the same path.", "Outside the rates, energies are electronic ones, extrapolated to no smearing, with no zero-point, thermal or entropy terms and no spin–orbit coupling. They hold for this slab and coverage, and the slab's size wasn't varied for this case.", "The face is one ideal slab, without steps, defects or impurities other than any that its description names, and it carries one such molecule in each cell.", "These are calculated steps on ideal slabs, and no forecast of whether or where a film grows, even where the methods agree. A rule that we built on such steps called 22 of 50 published cases of selective deposition rightly (44%), where always saying “no selectivity” gets 25.", "The fluorinated Si₃N₄ slab isn't in its lowest form. The values here count from the slab as it was prepared, unless they say otherwise."], "doubts": ["This is one patch of 1.2 nm² of one glass, whose sites differ from each other and from other patches'. Its top has tetrahedra that share an edge, which may be unusually reactive."], "binding": {"value": {"quantity": "adsorption energy, which is negative where it binds. With its sign turned it's the barrier to desorption, if none lies in the way of adsorption", "eV": {"r²SCAN+rVV10": -1.39, "HSE06-D3(BJ)": -1.5, "optB88-vdW": -1.49, "rev-vdW-DF2": -1.18, "ωB97M-V": -1.54}, "agreement": "The slab's 5 methods with dispersion agree on the sign, and span 0.36 eV, or 26% of r²SCAN+rVV10's value."}, "relaxed_poses_above_the_lowest_in_r²SCAN+rVV10_eV": "0.00, 0.00, 0.01, 0.04, 0.32, 0.32, 0.40. These are the relaxations' own energies, before any search for a lower magnetic state.", "held_by": "1 bond between its N and the face's Si and 1 bond between its Hf and the face's N", "shortest_distances_Å": {"its N to the face's Si": 1.96, "its Hf to the face's N": 2.38}, "its_most_stretched_bond": "Hf–N, by 13%", "states": {"the surface alone": {"bonded_neighbours_Å": {"Si69": "N72 1.73, N50 1.73, N70 1.74, N57 1.78, Si59 2.40", "N72": "H90 1.01, Si69 1.73, Si59 1.74"}, "bader_charges_e": {"Si69": 3.18, "N72": -1.98}, "gap_eV": {"r²SCAN+rVV10": 4.07, "HSE06-D3(BJ)": 4.98}, "band_edges_from_the_vacuum_eV": {"r²SCAN+rVV10": {"highest_filled": -6.24, "lowest_empty": -2.17}, "HSE06-D3(BJ)": {"highest_filled": -6.92, "lowest_empty": -1.94}}, "dipole_e_Å": -0.63}, "the free molecule": {"bonded_neighbours_Å": {"Hf96": "N107 2.03, N125 2.03, N116 2.03, N98 2.03", "N125": "C126 1.44, C124 1.45, Hf96 2.03"}, "bader_charges_e": {"Hf96": 2.4, "N125": -1.27}, "homo_lumo_gap_eV": {"r²SCAN+rVV10": 4.44, "HSE06-D3(BJ)": 4.78}}, "the bound molecule": {"bonded_neighbours_Å": {"Si69": "N70 1.80, N57 1.82, N72 1.82, N50 1.93, N125 1.96, Si59 2.55", "N72": "H90 1.03, Si59 1.75, Si69 1.82, Hf96 2.38", "Hf96": "N98 2.03, N107 2.04, N116 2.04, N125 2.31, N72 2.38", "N125": "C124 1.48, C126 1.48, Si69 1.96, Hf96 2.31"}, "bader_charges_e": {"Si69": 3.16, "N72": -1.95, "Hf96": 2.44, "N125": -1.4, "sum over the atoms from the gas": 0.04}, "gap_eV": {"r²SCAN+rVV10": 3.24, "HSE06-D3(BJ)": 4.08}, "dipole_e_Å": -0.18}}, "vibrations": {"method": "r²SCAN+rVV10, harmonic, with imaginary wavenumbers written as negative", "moving_atoms": "C8H25HfN5Si", "zero_point_energy_less_the_reactants_eV": 0.14, "wavenumbers_per_cm": [3339, 3134, 3104, 3103, 3091, 3089, 3081, 3076, 3059, 3053, 3024, 3021, 3010, 2984, 2981, 2974, 2968, 2964, 2959, 2949, 2936, 2934, 2931, 2922, 2862, 1516, 1511, 1507, 1504, 1499, 1493, 1490, 1489, 1481, 1479, 1477, 1474, 1473, 1466, 1465, 1460, 1456, 1453, 1452, 1451, 1430, 1427, 1425, 1419, 1280, 1277, 1274, 1246, 1168, 1166, 1161, 1160, 1155, 1153, 1149, 1147, 1130, 1111, 1098, 1096, 1092, 1080, 1077, 1076, 1047, 987, 969, 960, 915, 873, 759, 680, 545, 537, 529, 525, 517, 501, 425, 389, 368, 344, 338, 329, 321, 317, 314, 305, 289, 285, 274, 256, 250, 249, 229, 217, 212, 205, 198, 186, 167, 144, 140, 132, 118, 102, 96, 85, 81, 69, 61, 43, 38, 33, 21]}, "positions_Å": "N50 1.00 9.72 11.87; N57 3.04 7.99 12.15; Si59 -0.08 8.56 12.44; Si69 2.25 9.21 13.25; N70 2.87 10.90 13.33; N72 0.75 8.47 13.98; H90 0.89 7.48 14.21; Hf96 1.22 8.64 16.31; C97 1.16 5.55 16.94; N98 0.48 6.76 16.52; C99 -0.93 6.50 16.25; H100 0.76 5.18 17.90; H101 1.03 4.75 16.19; H102 2.23 5.72 17.06; H103 -1.04 5.73 15.48; H104 -1.44 7.41 15.91; H105 -1.45 6.14 17.15; C106 -0.77 10.34 17.85; N107 -0.26 10.03 16.52; C108 -1.02 10.74 15.53; H109 -1.84 10.08 17.93; H110 -0.23 9.79 18.62; H111 -0.68 11.42 18.07; H112 -0.62 10.58 14.53; H113 -1.01 11.83 15.71; H114 -2.08 10.42 15.54; C115 2.74 8.12 19.03; N116 2.22 9.04 18.04; C117 2.54 10.41 18.39; H118 2.45 7.09 18.80; H119 2.37 8.36 20.04; H120 3.84 8.16 19.08; H121 2.13 11.11 17.66; H122 2.13 10.68 19.38; H123 3.63 10.57 18.44; C124 3.59 7.38 15.05; N125 3.09 8.77 14.96; C126 4.10 9.64 15.58; H127 2.91 6.67 14.59; H128 4.56 7.29 14.55; H129 3.75 7.10 16.10; H130 3.73 10.66 15.67; H131 4.34 9.26 16.58; H132 5.02 9.66 15.00"}, "reactions": [{"sort": "exchange of its NMe₂ with the face's N–H", "equation": "N–H* + Hf(NMe₂)₄ → N–Hf(NMe₂)₃* + HNMe₂", "reacting_bonds": {"where_the_path's_search_began": "at an NH bonded to two Si, with that group's own hydrogen", "bonds_to_form": ["H90–N107", "Hf96–N72"], "bonds_to_break": ["N72–H90"], "bonds_free_to_break_or_stay": ["Hf96–N107"]}, "outcome": "One saddle was found on the path.", "doubts": ["Some of these results are doubtful; see the notes after them."], "values": [{"quantity": "barrier, from the bound molecule to the highest saddle", "eV": {"r²SCAN+rVV10": 0.55, "HSE06-D3(BJ)": 0.58, "optB88-vdW": 0.6, "rev-vdW-DF2": 0.55, "ωB97M-V": 0.68}, "agreement": "The slab's 5 methods with dispersion span 0.13 eV, or 24% of r²SCAN+rVV10's value."}, {"quantity": "energy of the highest saddle, from the reactants apart", "eV": {"r²SCAN+rVV10": -0.85, "HSE06-D3(BJ)": -0.92, "optB88-vdW": -0.89, "rev-vdW-DF2": -0.64, "ωB97M-V": -0.86}, "agreement": "The slab's 5 methods with dispersion agree on the sign, and span 0.28 eV, or 33% of r²SCAN+rVV10's value."}, {"quantity": "reaction energy with all the products on the surface, from the reactants apart", "eV": {"r²SCAN+rVV10": -1.83, "HSE06-D3(BJ)": -1.95, "optB88-vdW": -1.93, "rev-vdW-DF2": -1.6, "ωB97M-V": -2.04}, "agreement": "The slab's 5 methods with dispersion agree on the sign, and span 0.44 eV, or 24% of r²SCAN+rVV10's value."}, {"quantity": "reaction energy with the by-product in the gas, from the reactants apart", "eV": {"r²SCAN+rVV10": -0.88, "HSE06-D3(BJ)": -1.11, "optB88-vdW": -1.01, "rev-vdW-DF2": -0.78, "ωB97M-V": -0.99}, "agreement": "The slab's 5 methods with dispersion agree on the sign, and span 0.33 eV, or 38% of r²SCAN+rVV10's value."}, {"quantity": "desorption energy of the by-product, which includes the surface's relaxation afterwards, with no barrier searched for", "eV": {"r²SCAN+rVV10": 0.95, "HSE06-D3(BJ)": 0.85, "optB88-vdW": 0.93, "rev-vdW-DF2": 0.82, "ωB97M-V": 1.05}, "agreement": "The slab's 5 methods with dispersion agree on the sign, and span 0.23 eV, or 24% of r²SCAN+rVV10's value."}], "states": [{"state": "the path's start", "is": "a minimum", "energy_eV": -1.09, "lengths_Å": {"H90–N107": 2.35, "Hf96–N72": 2.31, "N72–H90": 1.03, "Hf96–N107": 2.05}, "bonded_neighbours_Å": {"N72": "H90 1.03, Si59 1.78, Si69 1.85, Hf96 2.31", "H90": "N72 1.03", "Hf96": "N116 2.03, N98 2.03, N107 2.05, N72 2.31, N125 2.39, C126 2.68", "N107": "C106 1.44, C108 1.45, Hf96 2.05"}, "bader_charges_e": {"N72": -1.93, "H90": 0.38, "Hf96": 2.43, "N107": -1.26, "sum over the atoms from the gas": 0.02}, "gap_eV": {"r²SCAN+rVV10": 3.31, "HSE06-D3(BJ)": 4.16}, "dipole_e_Å": -0.17, "other_bonds_since_the_reactants": "Si69–N125 formed"}, {"state": "the saddle", "is": "a saddle", "energy_eV": -0.85, "lengths_Å": {"H90–N107": 1.44, "Hf96–N72": 2.24, "N72–H90": 1.21, "Hf96–N107": 2.19}, "angles_deg": {"N72–H90–N107": 145, "Hf96–N107–H90": 70, "H90–N72–Hf96": 71, "N107–Hf96–N72": 70}, "imaginary_wavenumber_per_cm": 924, "bonded_neighbours_Å": {"N72": "H90 1.21, Si59 1.74, Si69 1.80, Hf96 2.24", "H90": "N72 1.21, Hf96 2.17", "Hf96": "N98 2.01, N116 2.03, N107 2.19, N72 2.24, N125 2.27, H90 2.17, C126 2.72, C97 2.85", "N107": "C106 1.45, C108 1.46, Hf96 2.19"}, "bader_charges_e": {"N72": -2.11, "H90": 0.47, "Hf96": 2.44, "N107": -1.25}, "gap_eV": {"r²SCAN+rVV10": 3.73, "HSE06-D3(BJ)": 4.61}, "dipole_e_Å": 0.11, "other_bonds_since_the_reactants": "Si69–N125 formed"}, {"state": "the path's end", "is": "a minimum", "energy_eV": -1.83, "lengths_Å": {"H90–N107": 1.02, "Hf96–N72": 2.05, "N72–H90": 2.67, "Hf96–N107": 2.36}, "bonded_neighbours_Å": {"N72": "Si59 1.71, Si69 1.76, Hf96 2.05", "H90": "N107 1.02", "Hf96": "N98 2.02, N72 2.05, N116 2.07, N125 2.29, N107 2.36", "N107": "H90 1.02, C106 1.48, C108 1.48, Hf96 2.36"}, "bader_charges_e": {"N72": -2.19, "H90": 0.41, "Hf96": 2.46, "N107": -1.12}, "gap_eV": {"r²SCAN+rVV10": 3.68, "HSE06-D3(BJ)": 4.41}, "dipole_e_Å": 0.33, "other_bonds_since_the_reactants": "Si69–N125 formed"}, {"state": "the surface after the step", "is": "a minimum", "lengths_Å": {"Hf96–N72": 2.05}, "bonded_neighbours_Å": {"N72": "Si69 1.72, Si59 1.73, Hf96 2.05", "Hf96": "N116 2.01, N125 2.03, N98 2.04, N72 2.05"}, "bader_charges_e": {"N72": -2.22, "Hf96": 2.42}, "gap_eV": {"r²SCAN+rVV10": 3.02, "HSE06-D3(BJ)": 3.87}, "band_edges_from_the_vacuum_eV": {"r²SCAN+rVV10": {"highest_filled": -4.79, "lowest_empty": -1.77}, "HSE06-D3(BJ)": {"highest_filled": -5.4, "lowest_empty": -1.53}}, "dipole_e_Å": -0.34}, {"state": "the leaving gas", "is": "a molecule of C₂H₇N", "lengths_Å": {"H90–N107": 1.01}, "bonded_neighbours_Å": {"H90": "N107 1.01", "N107": "H90 1.01, C106 1.45, C108 1.45"}, "bader_charges_e": {"H90": 0.34, "N107": -1.03}, "homo_lumo_gap_eV": {"r²SCAN+rVV10": 5.14, "HSE06-D3(BJ)": 5.59}}], "vibrations_at_its_top": {"method": "r²SCAN+rVV10, harmonic, with imaginary wavenumbers written as negative", "moving_atoms": "C8H25FHfN5Si", "zero_point_energy_less_the_reactants_eV": 0.05, "wavenumbers_per_cm": [3140, 3138, 3133, 3092, 3083, 3079, 3068, 3066, 3018, 3016, 3009, 2998, 2995, 2988, 2983, 2977, 2968, 2952, 2950, 2941, 2939, 2938, 2936, 2933, 1596, 1516, 1514, 1511, 1507, 1499, 1494, 1492, 1489, 1483, 1481, 1477, 1476, 1473, 1469, 1462, 1462, 1460, 1456, 1452, 1448, 1435, 1434, 1428, 1420, 1382, 1284, 1275, 1258, 1244, 1174, 1164, 1161, 1159, 1154, 1153, 1150, 1137, 1102, 1099, 1098, 1094, 1080, 1076, 1070, 1053, 978, 958, 951, 918, 860, 733, 661, 597, 538, 535, 529, 502, 498, 479, 418, 375, 363, 349, 338, 335, 319, 312, 308, 299, 293, 290, 281, 269, 254, 242, 229, 224, 217, 216, 215, 200, 180, 178, 163, 157, 144, 136, 126, 122, 107, 91, 90, 72, 66, 55, 41, 27, -913]}, "positions_Å": {"the saddle": "Si59 -0.06 8.57 12.44; Si69 2.23 9.23 13.23; N72 0.69 8.72 14.00; H90 -0.02 9.46 14.65; Hf96 1.19 8.50 16.17; C97 -0.30 6.98 18.06; N98 0.70 6.75 17.02; C99 1.00 5.34 16.89; H100 -1.25 6.49 17.82; H101 0.04 6.60 19.03; H102 -0.50 8.05 18.19; H103 1.35 4.92 17.84; H104 1.76 5.16 16.13; H105 0.11 4.77 16.59; C106 -0.86 11.00 16.47; N107 -0.65 9.67 15.92; C108 -1.89 8.91 15.90; H109 -1.12 10.97 17.54; H110 0.02 11.62 16.34; H111 -1.69 11.51 15.95; H112 -1.72 7.91 15.48; H113 -2.65 9.40 15.29; H114 -2.31 8.78 16.91; C115 2.38 11.00 17.46; N116 1.95 9.63 17.68; C117 2.13 9.25 19.06; H118 2.29 11.29 16.42; H119 3.44 11.14 17.75; H120 1.78 11.71 18.06; H121 1.84 8.21 19.22; H122 3.19 9.35 19.36; H123 1.54 9.88 19.74; C124 4.25 9.29 15.52; N125 3.07 8.66 14.91; C126 3.26 7.20 14.99; H127 4.21 10.37 15.37; H128 4.26 9.09 16.59; H129 5.16 8.91 15.08; H130 2.41 6.66 14.56; H131 4.15 6.88 14.43; H132 3.41 6.88 16.03", "the surface after the step": "Si59 -0.09 8.57 12.44; Si69 2.10 9.36 12.86; N72 0.85 8.76 13.88; Hf96 0.67 8.37 15.89; C97 -1.92 6.83 16.50; N98 -0.50 6.73 16.21; C99 -0.03 5.37 16.41; H100 -2.51 6.17 15.85; H101 -2.14 6.53 17.54; H102 -2.28 7.85 16.36; H103 -0.24 5.02 17.43; H104 1.05 5.30 16.25; H105 -0.51 4.67 15.72; C115 -0.96 11.11 16.20; N116 -0.29 9.94 16.71; C117 -0.44 9.79 18.15; H118 -0.82 11.19 15.12; H119 -0.57 12.04 16.65; H120 -2.04 11.08 16.41; H121 0.05 8.86 18.49; H122 0.02 10.62 18.70; H123 -1.49 9.72 18.45; C124 3.30 8.86 17.58; N125 2.56 8.14 16.57; C126 3.35 7.11 15.93; H127 2.69 9.65 18.03; H128 3.64 8.19 18.39; H129 4.20 9.34 17.16; H130 2.78 6.63 15.12; H131 4.26 7.53 15.47; H132 3.67 6.33 16.63"}, "notes_on_the_results": {"doubts": ["In the saddle the molecule comes within 3.0 Å of its periodic image, so the values are those of a crowded layer."]}}, {"sort": "scission of its Hf–NMe₂ bond", "equation": "Hf(NMe₂)₄ → Hf(NMe₂)₃* + NMe₂*, opening one of the face's Si–N bonds", "reacting_bonds": {"where_the_path's_search_began": "with the molecule's Hf brought to an NH bonded to two Si, and its N to a Si atom bonded to four N and one Si, across the bond between those", "bonds_to_form": ["Hf96–N72", "N107–Si69"], "bonds_to_break": ["Hf96–N107", "N72–Si69"]}, "outcome": "Two saddles were found on the path.", "doubts": ["Some of these results are doubtful; see the notes after them."], "values": [{"quantity": "barrier, from the bound molecule to the highest saddle", "eV": {"r²SCAN+rVV10": 0.43, "HSE06-D3(BJ)": 0.38, "optB88-vdW": 0.34, "rev-vdW-DF2": 0.39, "ωB97M-V": 0.43}, "agreement": "The slab's 5 methods with dispersion span 0.09 eV, or 21% of r²SCAN+rVV10's value."}, {"quantity": "energy of the highest saddle, from the reactants apart", "eV": {"r²SCAN+rVV10": -0.96, "HSE06-D3(BJ)": -1.12, "optB88-vdW": -1.15, "rev-vdW-DF2": -0.79, "ωB97M-V": -1.1}, "agreement": "The slab's 5 methods with dispersion agree on the sign, and span 0.36 eV, or 37% of r²SCAN+rVV10's value."}, {"quantity": "reaction energy with all the products on the surface, from the reactants apart", "eV": {"r²SCAN+rVV10": -1.42, "HSE06-D3(BJ)": -1.52, "optB88-vdW": -1.62, "rev-vdW-DF2": -1.23, "ωB97M-V": -1.53}, "agreement": "The slab's 5 methods with dispersion agree on the sign, and span 0.39 eV, or 27% of r²SCAN+rVV10's value."}], "states": [{"state": "saddle 1", "is": "a saddle", "energy_eV": -0.96, "lengths_Å": {"Hf96–N72": 2.2, "N107–Si69": 1.81, "Hf96–N107": 3.29, "N72–Si69": 1.9}, "angles_deg": {"N107–Hf96–N72": 51, "Si69–N72–Hf96": 119, "Hf96–N107–Si69": 82, "N72–Si69–N107": 88}, "imaginary_wavenumber_per_cm": 29, "bonded_neighbours_Å": {"Si69": "N70 1.81, N107 1.81, N57 1.84, N72 1.90, N50 1.95", "N72": "H90 1.03, Si59 1.76, Si69 1.90, Hf96 2.20", "Hf96": "N116 2.00, N98 2.03, N125 2.04, N72 2.20", "N107": "C108 1.44, C106 1.45, Si69 1.81"}, "bader_charges_e": {"Si69": 3.17, "N72": -1.91, "Hf96": 2.42, "N107": -1.46, "sum over the atoms from the gas": 0.01}, "gap_eV": {"r²SCAN+rVV10": 3.27, "HSE06-D3(BJ)": 4.2}, "dipole_e_Å": 0.09}, {"state": "the path's end", "is": "a minimum", "energy_eV": -1.42, "lengths_Å": {"Hf96–N72": 2.07, "N107–Si69": 1.71, "Hf96–N107": 4.37, "N72–Si69": 3.22}, "bonded_neighbours_Å": {"Si69": "N107 1.71, N50 1.75, N70 1.77, N57 1.78", "N72": "H90 1.02, Si59 1.71, Hf96 2.07", "Hf96": "N116 2.01, N98 2.04, N125 2.06, N72 2.07", "N107": "C106 1.45, C108 1.45, Si69 1.71"}, "bader_charges_e": {"Si69": 3.17, "N72": -1.79, "Hf96": 2.42, "N107": -1.55, "sum over the atoms from the gas": -0.06}, "gap_eV": {"r²SCAN+rVV10": 3.25, "HSE06-D3(BJ)": 4.11}, "dipole_e_Å": -0.18}], "notes_on_the_results": {"doubts": ["In saddle 1 the molecule comes within 2.4 Å of its periodic image, so the values are those of a crowded layer.", "At saddle 1 none of the step's own bonds is clearly forming or breaking: each is either well beyond a bond's length or little changed by the unstable mode, in which Hf96 moves most. So it's either a very loose saddle or that of another motion on the way, such as a group's turning. Values that rest on it are this path's, and a better path may lie lower."]}}, {"sort": "a swap of its NMe₂ for the face's F", "equation": "F* + Hf(NMe₂)₄ → NMe₂* + HfF(NMe₂)₃", "reacting_bonds": {"where_the_path's_search_began": "in place of a F atom bonded to one Si", "bonds_to_form": ["Hf96–F94", "N107–Si64"], "bonds_to_break": ["F94–Si64"], "bonds_free_to_break_or_stay": ["Hf96–N107"]}, "outcome": "Three saddles were found on the path.", "values": [{"quantity": "barrier, from the bound molecule to the highest saddle", "eV": {"r²SCAN+rVV10": 1.04, "HSE06-D3(BJ)": 1.04, "optB88-vdW": 0.99, "rev-vdW-DF2": 1.02, "ωB97M-V": 0.92}, "agreement": "The slab's 5 methods with dispersion span 0.12 eV, or 12% of r²SCAN+rVV10's value."}, {"quantity": "energy of the highest saddle, from the reactants apart", "eV": {"r²SCAN+rVV10": -0.35, "HSE06-D3(BJ)": -0.46, "optB88-vdW": -0.5, "rev-vdW-DF2": -0.16, "ωB97M-V": -0.62}, "agreement": "The slab's 5 methods with dispersion agree on the sign, and span 0.46 eV, or 131% of r²SCAN+rVV10's value."}, {"quantity": "energy of the path's last minimum, from the reactants apart. It lies near or above the products apart, and no barrier between the two is known", "eV": {"r²SCAN+rVV10": -0.44, "HSE06-D3(BJ)": -0.58, "optB88-vdW": -0.62, "rev-vdW-DF2": -0.25, "ωB97M-V": -0.68}, "agreement": "The slab's 5 methods with dispersion agree on the sign, and span 0.43 eV, or 98% of r²SCAN+rVV10's value."}, {"quantity": "reaction energy with the by-product in the gas, from the reactants apart", "eV": {"r²SCAN+rVV10": -0.44, "HSE06-D3(BJ)": -0.54, "optB88-vdW": -0.49, "rev-vdW-DF2": -0.46, "ωB97M-V": -0.51}, "agreement": "The slab's 5 methods with dispersion agree on the sign, and span 0.10 eV, or 23% of r²SCAN+rVV10's value."}], "states": [{"state": "saddle 2", "is": "a saddle", "energy_eV": -0.35, "lengths_Å": {"Hf96–F94": 2.13, "N107–Si64": 1.89, "F94–Si64": 2.29, "Hf96–N107": 2.33}, "angles_deg": {"Si64–F94–Hf96": 107, "N107–Hf96–F94": 67, "F94–Si64–N107": 71, "Hf96–N107–Si64": 115}, "imaginary_wavenumber_per_cm": 90, "bonded_neighbours_Å": {"Si64": "N65 1.70, N55 1.74, N43 1.75, N107 1.89, F94 2.29", "F94": "Hf96 2.13, Si64 2.29", "Hf96": "N116 2.03, N125 2.04, N98 2.05, N107 2.33, F94 2.13", "N107": "C106 1.48, C108 1.49, Si64 1.89, Hf96 2.33"}, "bader_charges_e": {"Si64": 3.18, "F94": -0.82, "Hf96": 2.48, "N107": -1.43}, "gap_eV": {"r²SCAN+rVV10": 3.56, "HSE06-D3(BJ)": 4.4}, "dipole_e_Å": 0.0}, {"state": "the path's end", "is": "a minimum", "energy_eV": -0.44, "lengths_Å": {"Hf96–F94": 1.99, "N107–Si64": 1.83, "F94–Si64": 3.15, "Hf96–N107": 2.55}, "bonded_neighbours_Å": {"Si64": "N65 1.69, N43 1.72, N55 1.72, N107 1.83", "F94": "Hf96 1.99", "Hf96": "F94 1.99, N116 2.04, N98 2.04, N125 2.07, N107 2.55", "N107": "C106 1.48, C108 1.50, Si64 1.83, Hf96 2.55"}, "bader_charges_e": {"Si64": 3.19, "F94": -0.78, "Hf96": 2.5, "N107": -1.46}, "gap_eV": {"r²SCAN+rVV10": 2.94, "HSE06-D3(BJ)": 3.78}, "dipole_e_Å": -0.23}, {"state": "the surface after the step", "is": "a minimum", "lengths_Å": {"N107–Si64": 1.7}, "bonded_neighbours_Å": {"Si64": "N65 1.70, N107 1.70, N55 1.72, N43 1.72", "N107": "C106 1.45, C108 1.45, Si64 1.70"}, "bader_charges_e": {"Si64": 3.23, "N107": -1.57}, "gap_eV": {"r²SCAN+rVV10": 3.94, "HSE06-D3(BJ)": 4.85}, "band_edges_from_the_vacuum_eV": {"r²SCAN+rVV10": {"highest_filled": -5.82, "lowest_empty": -1.89}, "HSE06-D3(BJ)": {"highest_filled": -6.49, "lowest_empty": -1.64}}, "dipole_e_Å": -0.4}]}], "rates": {"about": "Rates are by transition-state theory, from each named method's energies on r²SCAN+rVV10's structures, with a value for each temperature. The spread is the range of the methods' logarithms. rev-vdW-DF2 and optB88-vdW are close kin, so their agreement shows little. Gases are ideal, with their translation, rigid rotation, symmetry number and spin. Calculated vibrations are r²SCAN+rVV10's harmonic ones, of the whole molecule and of the surface's light atoms that it engages. A small imaginary one counts as real, and any under 50 cm⁻¹ is raised to that. Estimated vibrations come from a rule of ours, which turns a gas's rigid motions into soft vibrations and is fitted to calculated ones, so their prefactors are only typical ones. On 919 calculated states, most of them outside that fit, it misses the free energy's thermal part by 12% on average (about 13-fold in a rate at 280 °C), and by far more with bulky ligands, so it's shifted to match a like calculated state where there is one. Every site is taken to cover 0.2 nm², to match the calculated one, to ignore its neighbours and to trap each molecule that strikes it while it's empty. Desorption follows from that by detailed balance. “At once” marks a constant over kT/h, about 10¹³ s⁻¹, where this theory fails and no spread is given. A reaction's rate is how fast an unreacted site is converted for good, if that were its only reaction. A product can fall back until its by-product leaves, or until a further step uses it up, which is assumed to take a second. Only the time that a site spends unreacted is counted, so a rate can exceed that step's. The rate includes the wait for a molecule, so it can't exceed the collisions, and methods that all reach that limit may still differ on the barrier. Tunnelling, other conformers and a weakly bound molecule's free gliding are left out, so the spread isn't the whole error. These are single steps on an ideal face, and not rates of growth.", "celsius": [150, 250, 350, 450], "gas_pressure_Pa": 10, "log10_collisions_with_a_site_per_second": [4.1, 4.1, 4.0, 4.0], "the_whole_molecule": {"vibrations": "calculated", "entropy_of_adsorption_J_per_mol_K_at_250_C_and_1_bar": -268, "desorption": {"log10_prefactor_per_second_at_250_C": 21.9, "log10_rate_constant_per_second": {"r²SCAN+rVV10": [7.1, 10.0, 11.9, "at once"], "rev-vdW-DF2": [9.7, 12.0, "at once", "at once"], "optB88-vdW": [6.0, 9.0, 11.1, 12.5], "HSE06-D3(BJ)": [5.8, 8.9, 11.0, 12.4], "ωB97M-V": [5.4, 8.6, 10.7, 12.2], "spread": [4.3, 3.4, null, null]}}, "log10_share_of_sites_taken_if_it_did_not_react": {"r²SCAN+rVV10": [-3.0, -5.9, -7.8, -9.2], "rev-vdW-DF2": [-5.5, -7.9, -9.5, -10.7], "optB88-vdW": [-1.8, -4.9, -7.0, -8.5], "HSE06-D3(BJ)": [-1.7, -4.8, -6.9, -8.4], "ωB97M-V": [-1.3, -4.5, -6.7, -8.2], "spread": [4.2, 3.4, 2.8, 2.5]}}, "reactions": [{"equation": "N–H* + Hf(NMe₂)₄ → N–Hf(NMe₂)₃* + HNMe₂", "vibrations": "calculated and estimated", "over_its_transition_state_from_the_bound_molecule": {"log10_prefactor_per_second_at_250_C": 12.0, "log10_rate_constant_per_second": {"r²SCAN+rVV10": [6.6, 7.6, 8.3, 8.8], "rev-vdW-DF2": [6.6, 7.6, 8.3, 8.8], "optB88-vdW": [5.9, 7.1, 7.9, 8.4], "HSE06-D3(BJ)": [6.1, 7.2, 8.0, 8.6], "ωB97M-V": [5.0, 6.3, 7.2, 7.9], "spread": [1.6, 1.3, 1.1, 0.9]}}, "log10_reverse_rate_constant_per_second": {"r²SCAN+rVV10": [1.5, 3.7, 5.2, 6.3], "rev-vdW-DF2": [1.7, 3.9, 5.4, 6.5], "optB88-vdW": [0.8, 3.2, 4.8, 5.9], "HSE06-D3(BJ)": [0.9, 3.2, 4.8, 6.0], "ωB97M-V": [-0.8, 1.8, 3.6, 5.0], "spread": [2.5, 2.1, 1.8, 1.5]}, "desorption_of_its_by_product": {"log10_prefactor_per_second_at_250_C": 17.5, "log10_rate_constant_per_second": {"r²SCAN+rVV10": [7.1, 9.1, 10.5, 11.4], "rev-vdW-DF2": [8.7, 10.4, 11.6, 12.4], "optB88-vdW": [7.4, 9.4, 10.7, 11.6], "HSE06-D3(BJ)": [8.4, 10.1, 11.3, 12.2], "ωB97M-V": [6.0, 8.2, 9.7, 10.8], "spread": [2.7, 2.2, 1.9, 1.6]}}, "log10_chance_that_a_colliding_molecule_reacts_before_it_leaves": {"r²SCAN+rVV10": [-0.7, -2.4, -3.6, -4.4], "rev-vdW-DF2": [-3.1, -4.4, -5.3, -5.9], "optB88-vdW": [-0.3, -1.9, -3.2, -4.1], "HSE06-D3(BJ)": [-0.2, -1.7, -3.0, -3.9], "ωB97M-V": [-0.6, -2.3, -3.5, -4.3], "spread": [2.9, 2.7, 2.3, 2.0]}, "log10_rate_per_site_per_second_if_it_were_the_only_reaction": {"r²SCAN+rVV10": [3.5, 1.7, 0.5, -0.4], "rev-vdW-DF2": [1.0, -0.3, -1.2, -1.9], "optB88-vdW": [3.8, 2.1, 0.8, -0.1], "HSE06-D3(BJ)": [4.0, 2.4, 1.1, 0.1], "ωB97M-V": [3.6, 1.8, 0.6, -0.3], "spread": [3.0, 2.7, 2.3, 2.0]}}, {"equation": "Hf(NMe₂)₄ → Hf(NMe₂)₃* + NMe₂*, opening one of the face's Si–N bonds", "note": "By r²SCAN+rVV10 at 150 °C its product mostly falls back, so its rate rests on the assumed further step, and would be higher if that is quicker.", "vibrations": "calculated", "over_its_transition_state_from_the_bound_molecule": {"log10_prefactor_per_second_at_250_C": 12.7, "log10_rate_constant_per_second": {"r²SCAN+rVV10": [7.6, 8.6, 9.3, 9.7], "rev-vdW-DF2": [8.1, 9.0, 9.6, 10.0], "optB88-vdW": [8.7, 9.4, 10.0, 10.3], "HSE06-D3(BJ)": [8.2, 9.1, 9.6, 10.1], "ωB97M-V": [7.6, 8.6, 9.2, 9.7], "spread": [1.1, 0.8, 0.8, 0.6]}}, "log10_rate_per_site_per_second_if_it_were_the_only_reaction": {"r²SCAN+rVV10": [-1.5, -4.5, -6.5, -7.9], "rev-vdW-DF2": [-3.7, -6.3, -8.0, -9.2], "optB88-vdW": [0.9, -2.5, -4.8, -6.5], "HSE06-D3(BJ)": [-0.3, -3.5, -5.7, -7.2], "ωB97M-V": [-0.2, -3.4, -5.6, -7.2], "spread": [4.6, 3.8, 3.2, 2.7]}}, {"equation": "F* + Hf(NMe₂)₄ → NMe₂* + HfF(NMe₂)₃", "vibrations": "calculated and estimated", "over_its_transition_state_from_the_bound_molecule": {"log10_prefactor_per_second_at_250_C": 12.7, "log10_rate_constant_per_second": {"r²SCAN+rVV10": [0.4, 2.8, 4.3, 5.5], "rev-vdW-DF2": [0.6, 2.9, 4.5, 5.6], "optB88-vdW": [1.0, 3.2, 4.7, 5.8], "HSE06-D3(BJ)": [0.4, 2.7, 4.3, 5.5], "ωB97M-V": [1.8, 3.9, 5.3, 6.3], "spread": [1.4, 1.2, 1.0, 0.8]}}, "log10_rate_per_site_per_second_if_it_were_the_only_reaction": {"r²SCAN+rVV10": [-2.6, -3.1, -3.5, -3.7], "rev-vdW-DF2": [-4.9, -5.0, -5.0, -5.1], "optB88-vdW": [-0.8, -1.7, -2.3, -2.7], "HSE06-D3(BJ)": [-1.3, -2.1, -2.6, -3.0], "ωB97M-V": [0.5, -0.6, -1.3, -1.8], "spread": [5.4, 4.4, 3.7, 3.3]}}]}, "run_times": ["placing of the adsorbate's starts, by geometry alone: 11 s on 4 vCPUs (AMD EPYC).", "relaxations with a learned potential, and not DFT, 2 runs (132 atoms): 2 to 81 s each on one shared H100.", "anneals by molecular dynamics, and relaxations with a learned potential, and not DFT, 4 runs (103 to 132 atoms): 29 to 66 s each on one shared H100.", "search for poses with the learned potential PET-MAD-S 1.6.0 and D3 (132 atoms): 1,574 s on 16 vCPUs (AMD EPYC).", "r²SCAN+rVV10 relaxation, with the learned potential PET-MAD choosing the steps, 18 runs (95 to 132 atoms): 31 to 623 s each on 16 vCPUs (AMD EPYC, Intel Xeon).", "r²SCAN+rVV10 single point, with a search for lower electronic states, 28 runs (95 to 132 atoms): 41 to 252 s each on 16 vCPUs (AMD EPYC, Intel Xeon).", "r²SCAN+rVV10 relaxation of a molecule in the DFT code, with the learned potential PET-MAD choosing the steps, 2 runs (29 to 37 atoms): 71 to 141 s each on 16 vCPUs (AMD EPYC).", "r²SCAN+rVV10 single point of a molecule in the DFT code, with a search for lower electronic states, 2 runs (29 to 37 atoms): 45 to 52 s each on 16 vCPUs (AMD EPYC).", "search for the step's paths with the learned potential PET-MAD and D3(BJ), 3 runs (132 atoms): 5,450 to 14,306 s each on 16 vCPUs (AMD EPYC).", "first guesses at the step's saddles with the learned potential PET-MAD and D3(BJ), 3 runs (132 atoms): 589 to 770 s each on 16 vCPUs (AMD EPYC).", "searches for saddles and their ends with a learned potential, and not DFT, 9 runs (132 atoms): 27 to 482 s each on one shared H100.", "turning groups about their bonds, with no energies, 3 runs: 3 to 4 s each on 4 vCPUs (AMD EPYC).", "checks of the proposed structures with the learned potential PET-MAD and D3(BJ), 3 runs (132 atoms): 563 to 1,755 s each on 8 vCPUs (AMD EPYC).", "r²SCAN+rVV10 search for saddles and their ends in the DFT code, with the learned potential PET-MAD choosing the steps, 3 runs (132 atoms): 808 to 3,688 s each on 32 vCPUs (AMD EPYC).", "rev-vdW-DF2 single point of a molecule in the DFT code, with a search for lower electronic states, 2 runs (29 to 37 atoms): 38 to 44 s each on 16 vCPUs (AMD EPYC, Intel Xeon).", "optB88-vdW single point of a molecule in the DFT code, with a search for lower electronic states, 2 runs (29 to 37 atoms): 29 to 36 s each on 16 vCPUs (AMD EPYC).", "HSE06-D3(BJ) single point of a molecule in the DFT code, with a search for lower electronic states (37 atoms): 13 s on one H100.", "ωB97M-V single point of a molecule in the DFT code, with a search for lower electronic states (37 atoms): 27 s on one H100.", "rev-vdW-DF2 single point, with a search for lower electronic states, 2 runs (95 to 132 atoms): 115 to 125 s each on 16 vCPUs (Intel Xeon).", "optB88-vdW single point, with a search for lower electronic states, 2 runs (95 to 132 atoms): 53 to 57 s each on 16 vCPUs (AMD EPYC).", "HSE06-D3(BJ) single point, with a search for lower electronic states, 2 runs (95 to 132 atoms): 106 to 392 s each on 16 vCPUs (AMD EPYC, Intel Xeon).", "ωB97M-V single point, with a search for lower electronic states, 2 runs (95 to 132 atoms): 602 to 1,464 s each on 16 vCPUs (Intel Xeon).", "rev-vdW-DF2 single points on 4 structures in the DFT code, with a search for lower electronic states, 2 runs (132 atoms): 147 to 212 s each on 16 vCPUs (AMD EPYC).", "optB88-vdW single points on 4 structures in the DFT code, with a search for lower electronic states, 2 runs (132 atoms): 145 to 182 s each on 16 vCPUs (AMD EPYC).", "HSE06-D3(BJ) single points on 4 structures in the DFT code, with a search for lower electronic states, 2 runs (132 atoms): 700 to 1,862 s each on 16 vCPUs (AMD EPYC, Intel Xeon).", "ωB97M-V single points on 4 structures in the DFT code, with a search for lower electronic states, 2 runs (132 atoms): 2,482 to 3,002 s each on 16 vCPUs (AMD EPYC).", "r²SCAN+rVV10 relaxation of a molecule in the DFT code, with the learned potential PET-MAD choosing the steps (10 atoms): 23 s on 8 vCPUs (AMD EPYC).", "r²SCAN+rVV10 single point of a molecule in the DFT code, with a search for lower electronic states (10 atoms): 23 s on 8 vCPUs (AMD EPYC).", "rev-vdW-DF2 single point of a molecule in the DFT code, with a search for lower electronic states (10 atoms): 30 s on 8 vCPUs (Intel Xeon).", "optB88-vdW single point of a molecule in the DFT code, with a search for lower electronic states (10 atoms): 32 s on 8 vCPUs (Intel Xeon).", "HSE06-D3(BJ) single point of a molecule in the DFT code, with a search for lower electronic states (10 atoms): 37 s on 8 vCPUs (Intel Xeon).", "ωB97M-V single point of a molecule in the DFT code, with a search for lower electronic states (10 atoms): 150 s on 8 vCPUs (Intel Xeon).", "r²SCAN+rVV10 search for saddles and their ends in the DFT code, with the learned potential PET-MAD choosing the steps (132 atoms): 601 s on 16 vCPUs (AMD EPYC).", "HSE06-D3(BJ) single point of a molecule in the DFT code, with a search for lower electronic states (29 atoms): 205 s on 16 vCPUs (Intel Xeon).", "ωB97M-V single point of a molecule in the DFT code, with a search for lower electronic states (29 atoms): 123 s on 16 vCPUs (AMD EPYC).", "rev-vdW-DF2 single points on 6 structures in the DFT code, with a search for lower electronic states (132 atoms): 680 s on 16 vCPUs (Intel Xeon).", "optB88-vdW single points on 6 structures in the DFT code, with a search for lower electronic states (132 atoms): 793 s on 16 vCPUs (Intel Xeon).", "HSE06-D3(BJ) single points on 6 structures in the DFT code, with a search for lower electronic states (132 atoms): 1,508 s on 16 vCPUs (Intel Xeon).", "ωB97M-V single points on 6 structures in the DFT code, with a search for lower electronic states (132 atoms): 3,478 s on 16 vCPUs (AMD EPYC).", "r²SCAN+rVV10 force constants by finite differences in the DFT code, 16 runs (37 to 132 atoms): 216 to 2,555 s each on 16 vCPUs (AMD EPYC, Intel Xeon)."]}